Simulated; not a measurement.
{"formula": "Cu3SnBr2F6", "space_group": "C2/m", "property": "magnetic ground state among collinear orders", "method": {"name": "r²SCAN+U (U = 3 eV on Cu)", "program": "dft", "known_error": "It can choose the wrong order, or give one to a crystal that really has none, and on three antiferromagnets of divalent Cu in our tests, r²SCAN with a U made the strongest coupling 1.3 to 1.9 times the measured one. Its competing phases and elements may have used any of our builds. Put on one zero, their energies agreed within 0.13 meV per atom in nine of ten, but about one magnetic run in fifty ended in another state."}, "notes": ["The moments are spins alone, and a site's is that within a sphere whose radius is about 0.4 of its atom's shortest bond.", "A label such as Cu1 counts that element's sites, in the structure's order.", "The values with spin–orbit coupling rest on a further run, with no atom moved and the spins started along c. All the others leave it out."], "caution": "Some of these results are doubtful; see the notes after them.", "structure": {"cell": {"a": 16.09, "b": 5.545, "c": 5.3, "beta": 101.93}, "sites": [["Cu", "2a", 0, 0, 0], ["Cu", "4f", 0.25, 0.25, 0.5], ["Sn", "2d", 0, 0.5, 0.5], ["Br", "4i", 0.1833, 0, 0.1741], ["F", "4i", 0.3824, 0, 0.5269], ["F", "8j", 0.026, 0.2441, 0.7709]], "relaxed_in": "r²SCAN+U (U = 3 eV on Cu)", "starting_structure": "a calculated one from the Alexandria database"}, "values": {"magnetic_order": "ferromagnetic", "kind_of_order_is_decided_in_this_method": false, "net_moment_μB_per_formula_unit": 1.0, "magnetisation_T": 0.05, "site_moments_μB": {"Cu1": 0.78, "F2": 0.03}, "spin_polarisation_at_fermi_level_percent": -82, "whole_band_gap_of_the_insulating_spin_eV": 2.1, "with_spin_orbit": {"sizes_of_spin_moments_μB": {"Cu": {"from": 0.03, "to": 0.78}}, "net_spin_moment_μB_per_formula_unit": 0.99}, "without_it_on_the_same_k_points": {"sizes_of_spin_moments_μB": {"Cu": {"from": 0.02, "to": 0.78}}, "net_spin_moment_μB_per_formula_unit": 1.0}, "list_of_orders": [{"order": "parallel spins", "energy_meV_per_magnetic_atom": 0}, {"order": "spins opposed in none of the Cu1–Cu1 pairs at 5.30 Å, none at 5.54 Å and all at 8.51 Å", "energy_meV_per_magnetic_atom": 0.9}, {"order": "spins opposed in none of the Cu1–Cu1 pairs at 5.30 Å, all at 5.54 Å and half at 8.51 Å", "energy_meV_per_magnetic_atom": 3.7}, {"order": "spins opposed in all of the Cu1–Cu1 pairs at 5.30 Å, none at 5.54 Å and all at 8.51 Å", "energy_meV_per_magnetic_atom": 3.8}]}, "ground_state": {"method": "r²SCAN+U", "program": "dft", "energy_above_hull_meV_per_atom": 77}, "notes_on_the_results": {"notes": ["By their coarse meshes of k-points, the list's energies can be several meV off.", "The polarisation is averaged over about 0.1 eV, and is negative since it favours the minority spin.", "The crystal's relaxation moved far from the starting structure.", "The magnetic order is undecided, since the lowest states are too close to rank with confidence. One of them has opposed spins and no net moment, and the values are for another.", "This is the lowest state found from 15 collinear starts. The list's distances and energies, per magnetic atom, are from rougher runs with fewer k-points, on the structure relaxed from parallel spins. With the full k-points, and relaxed only where that promised a gain, the best other state lies 0.6 meV per magnetic atom higher. The list leaves out further states, from +3.9 up. The atoms that count as magnetic here are 1/3 of the Cu.", "The electrons with a U may settle in several states, and this is the lowest that a search found in this cell.", "It is a half-metal, with its gap in the majority spin. The polarisation's average reaches an edge of that gap, so the polarisation isn't a half-metal's 100% in the other spin, and the crystal may only be near one.", "The crystal comes out as a metal with its U, which suits insulators: a U favours moments, and an order of charges or orbitals that would open a gap can be missed."]}}